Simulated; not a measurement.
{"formula": "Hf2ZrIn", "space_group": "I4/mmm", "property": "optical response and colour of a metal", "method": {"name": "r²SCAN", "program": "dft", "known_error": "In our tests on 21 metals, its reflectance near 633 nm missed the measured one by 4 percentage points in the median, but by 19 to 28 in copper, TiN and AuAl₂, and in an earlier test by 38 in VN."}, "notes": ["The spectrum is that of independent particles, without local fields or spin–orbit coupling. The free electrons' damping isn't calculated, but taken as 0.1 eV. The transitions between bands are smeared by 0.1 eV, and their lifetimes, which would smooth peaks and dips, are left out.", "A reflectance is a flat surface's at normal incidence, and the colour is that of its mirror reflection in daylight. They and ε are means over polarisations. The film is free-standing and has that mean ε, and the sunlight is AM1.5G. The sphere is far smaller than the wavelength, and a value for a range is a mean over photon energy. The dip is the lowest clear local minimum from 390 to 750 nm, and its place is only rough.", "The lowest plasmon is taken as the first energy at which ε₁ rises through zero with an ε₂ under 2, or under 5 if that zero is sharp. The strongest peak of energy loss can lie far higher. Over 8 eV ε₁ often grazes zero, so the plasmon can be many eV wide, and another zero could have counted. Its energy hasn't been tested against measurement."], "structure": {"cell": {"a": 4.326, "c": 9.425}, "sites": [["Hf", "4d", 0, 0.5, 0.25], ["Zr", "2a", 0, 0, 0], ["In", "2b", 0, 0, 0.5]], "relaxed_in": "r²SCAN", "starting_structure": "a calculated one from the Alexandria database"}, "values": {"unscreened_plasma_energy_of_free_electrons_eV": 3.52, "least_unscreened_plasma_energy_over_polarisations_eV": 2.09, "polarisation_of_plasmon_and_onset": "across c", "lowest_plasmon_eV": 16.05, "interband_onset_eV": null, "reflectance_percent": {"450 nm": 51, "550 nm": 57, "633 nm": 53, "650 nm": 52}, "permittivity_at_633_nm": {"ε1": 4.5, "ε2": 22}, "dip_in_reflectance": {"wavelength_nm": 410, "reflectance_percent": 46}, "interband_ε2": {"0.5 eV": 66, "0.75 eV": 50, "1 eV": 38, "1.25 eV": 28, "1.5 eV": 28, "2 eV": 22, "3 eV": 12, "5 eV": 8.2}, "colour_CIELAB": {"L*": 80, "a*": -5, "b*": 4, "C*": 6}, "sunlight_absorbed_by_an_opaque_piece_percent": 42, "daylight_through_a_10_nm_film_percent": 20, "width_of_hyperbolic_range_eV": 0.0, "absorption_of_a_small_sphere_in_water_um2_per_um3": {"400 to 700 nm": 15, "700 to 1350 nm": 5.3}, "mean_interband_ε2_from_800_to_2500_nm": 40}, "ground_state": {"method": "r²SCAN", "program": "dft", "energy_above_hull_meV_per_atom": 16, "magnetic_order": "none"}, "notes_on_the_results": {"notes": ["The free electrons' plasma energy is 3.52 eV (4.0 across c and 2.1 along c). The plasmon is given for light polarised across c, where the crystal conducts best. That polarisation's ε₁ first rises through zero at 1.40 eV, but with an ε₂ of 28 that is too damped to count as a plasmon. The lowest zero that is sharp, or has little loss, is the plasmon at 16.05 eV.", "Up to 8 eV, the mean ε₂ of the transitions between bands has a local peak of 8.2 at 6.5 eV. For light polarised across c, the ε₂ of the transitions between bands is already over 1 at 0.3 eV, the lowest energy that is looked at, so no onset is given. A clear window, in which it stays under 1 just above the plasmon, is looked for only where the plasmon lies under 5 eV.", "At 633 nm, depending on the polarisation, it reflects 55% across c and 50% along c, a contrast of 5 points.", "The absorption of a small sphere of it in water has no strong, clear peak between 0.5 and 5 eV, but rises to 62 μm² per μm³ by 5 eV. The sphere's plasmon needs ε₁ near −3.5 and a small ε₂.", "From 0.3 eV, the lowest energy that is looked at, to 1.39 eV, ε₁ is negative for one polarisation and positive for another, and that is the widest of several such stretches. But to count as hyperbolic it has to be larger in size than ε₂ in both, and no such range is 0.05 eV wide. Within that stretch it comes nearest at 0.40 eV, where ε is −33 + 80i across c and 25 + 82i along c.", "The remaining notes are on the crystal's structure and ground state.", "Another structure of this formula, one from OQMD in space group P4/mmm, lies 9 meV per atom below the crystal."]}, "run_times": {"this_property": ["r²SCAN single point with independent-particle optics (4 atoms, 800 k-points, 400-point k-mesh for the optics, 80 bands, k·p interpolation between the k-points): 41 s on 4 vCPUs (AMD EPYC)."]}}